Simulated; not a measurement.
{"formula": "Ca2Au", "space_group": "C2/m", "property": "relaxed structure and formation energy", "method": {"name": "r²SCAN", "program": "our DFT code", "known_error": "On alloys and other crystals with few anions or none in our tests, it missed measured formation enthalpies by 0.05 eV per atom and volumes by 1.5% on average. Its competing phases and elements may have used any of our builds. Put on one zero, their energies agreed within 0.13 meV per atom in nine of ten, but about one magnetic run in fifty ended in another state."}, "notes": ["A learned potential took the relaxation's first steps, and DFT finished it. No distortion of lower symmetry was looked for, except any that an order of spins or orbitals brings, so the crystal may be unstable against one.", "The values with spin–orbit coupling rest on a further run, with no atom moved. All the others leave it out. In our tests on six compounds, our DFT code and VASP differed by 0.01 eV per atom on average in the coupling's effect on the formation energy.", "The hull is built from a list of measured and predicted phases of these elements, in the same method. Most of those were relaxed by a learned potential and then loosely by DFT, which in a few left the potential's cell as it was.", "In our tests the cohesive energies of 22 transition metals missed by 0.4 eV per atom on average, and a compound carries its elements' errors in proportion.", "The states at the Fermi level are averaged over about 0.1 eV.", "A label such as Ca1 counts that element's sites, in the structure's order.", "The formation energy is relative to fcc Ca and fcc Au."], "structure": {"cell": {"a": 13.002, "b": 4.035, "c": 8.694, "beta": 125.58}, "sites": [["Ca", "4i", 0.0818, 0, 0.384], ["Ca", "4i", 0.3272, 0, 0.9197], ["Au", "4i", 0.3769, 0, 0.3128]], "relaxed_in": "r²SCAN", "before_relaxation": {"source": "a calculated one from the Alexandria database", "space_group": "C2/m", "cell": {"a": 12.271, "b": 4.218, "c": 8.484, "beta": 123.3}, "sites": [["Ca", "4i", 0.0828, 0, 0.3741], ["Ca", "4i", 0.3267, 0, 0.9203], ["Au", "4i", 0.3693, 0, 0.3192]]}}, "values": {"formation_energy_eV_per_atom": -0.611, "energy_above_hull_meV_per_atom": 35, "cohesive_energy_eV_per_atom": 3.14, "band_gap_eV": 0.0, "states_at_fermi_level_per_eV_per_atom": 0.73, "unenhanced_sommerfeld_coefficient_mJ_per_K2_per_mol_of_atoms": 1.71, "density_g_per_cm3": 4.96, "volume_Å3_per_atom": 30.91, "magnetic_order": "none", "formation_energy_with_spin_orbit_eV_per_atom": -0.622, "band_gap_with_spin_orbit_eV": 0.0, "states_at_fermi_level_with_spin_orbit_per_eV_per_atom": 0.74, "dimensions_of_bonding": 3, "is_polar": false, "nearest_neighbours_Å": {"Au–Au": 2.95, "Ca–Au": 2.99}, "neighbours": {"Ca1": "4 Au (2 at 3.10 and 2 at 3.11 Å) and 10 Ca at 3.69 to 4.12 Å", "Ca2": "3 Au (2 at 2.99 and 1 at 3.09 Å) and 10 Ca at 3.65 to 4.03 Å", "Au": "1 Au at 2.95 Å and 7 Ca at 2.99 to 3.11 Å"}, "lowest_mixture_of_other_formulas": [{"formula": "Ca5Au3", "space_group": "I4/mcm", "share_of_atoms": 0.533, "formation_energy_eV_per_atom": -0.71, "structure_is_from": "the Materials Project"}, {"formula": "Ca5Au2", "space_group": "C2/c", "share_of_atoms": 0.467, "formation_energy_eV_per_atom": -0.573, "structure_is_from": "the Materials Project"}], "energy_above_that_mixture_meV_per_atom": 35}, "notes_on_the_results": {"notes": ["Another structure of this formula, one from Alexandria in space group Pnma, lies 30 meV per atom below the crystal. That structure has a formation energy of −0.641 eV per atom and 28.6 Å³ per atom, and is listed with 12 atoms in its primitive cell. On its own mesh of k-points, that structure's gap is zero in r²SCAN.", "No lower state came from starting with parallel or opposed spins."]}, "run_times": {"relaxation_and_ground_state": ["The learned potential PET-MAD, first guess at the structure, which DFT may not use (6 atoms): 16 s on 4 vCPUs (AMD EPYC).", "Our DFT code, r²SCAN single point, 10 runs (6 atoms): from 15 s (200 k-points, light settings) to 2.1 min (200 k-points, spin-polarised, light settings) on 4 vCPUs (Intel Xeon), summing to 6.8 min.", "Our DFT code, r²SCAN single point, 2 runs (12 atoms, 96 k-points, spin-polarised, light settings): 23 s each on 16 vCPUs (Intel Xeon).", "Our DFT code, r²SCAN relaxation (6 atoms, 240 k-points, 4 steps): 18 s on 16 vCPUs (Intel Xeon).", "Our DFT code, r²SCAN single point with band energies (6 atoms, 240 k-points, bands at 347 k-points): 14 s on 16 vCPUs (Intel Xeon).", "Our DFT code, r²SCAN single point with density of states (6 atoms, 108 k-points, 864-point k-mesh for the density of states): 9 s on 16 vCPUs (Intel Xeon).", "Our DFT code, r²SCAN+SOC single point with density of states (6 atoms, 108 k-points, 864-point k-mesh for the density of states): 24 s on 16 vCPUs (Intel Xeon).", "Together these used 58 vCPU-minutes."]}}